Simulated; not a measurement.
{"series": "Knocking Ti, kicked with any ligands of its own, off bare TiN(100), along the normal, after a modification (N replaced by 3 F)", "what_changes": "the coverage, and with it the site", "about": "These values are gathered from the members' own records, and the series may have further members that aren't given here. A pair of members is compared in the methods that have both. The methods disagree on it if two put it in opposite orders, each by more than any stated margin, and it's otherwise too close to tell if one is within that margin. Signs are counted likewise. A percentage is null where the mean size is within the margin. Agreement between methods doesn't show that they're right.", "quantities": [{"quantity": "the least kick that takes it off, in eV", "methods_and_checks": ["Molecular dynamics in r²SCAN in VASP, on few k-points, with each threshold found to within 3%. Where surfaces are compared, each has one site, chosen for its few bonds to the host, and beside a foreign atom if any is. It needn't be the easiest site. A group's atoms all get the same velocity, and the threshold for a recoil of just one of them could be quite different. A sample was searched again in other functionals. Three thresholds in r²SCAN were checked against electron-beam damage. A threshold's largest part is the energy to free an atom, which was checked by 24 elements' cohesive energies, without zero-point or spin–orbit terms. In r²SCAN those are a mean of 0.36 eV (6%) off, and the differences between elements 0.51 eV (25%), of which 94% have the right sign. The three thresholds meet the marks that were set beforehand, and those differences miss theirs, of 20%. Neither check has a surface of this sort, so it's unchecked."], "members": [{"member": "none: Ti from atom 48, with 5 bonds to N", "r²SCAN": 9.03}, {"member": "1 in the cell, or 1.4 per nm²: TiF from atom 48, with 5 bonds to F and N", "r²SCAN": 8.18}, {"member": "2 in the cell, or 2.8 per nm²: Ti from atom 52, with 5 bonds to F and N", "r²SCAN": 9.04}, {"member": "4 in the cell, or 5.6 per nm²: TiF from atom 48, with 4 bonds to F and N", "r²SCAN": 9.15}, {"member": "6 in the cell, or 8.4 per nm²: TiF from atom 46, with 5 bonds to F", "note": "TiF₂ leaves.", "r²SCAN": 10.2}]}, {"quantity": "the frozen removal energy, in eV", "methods_and_checks": ["In VASP, on few k-points. The energy to take the kicked atoms far away with every atom frozen, theirs and the slab's, as single points on the r²SCAN structure. The slab and the free atoms are each neutral, and each the lowest that a few starting spins led to. The other methods start from r²SCAN's electronic states, and only rVV10 has long-range dispersion. Nothing relaxes, so it's more than a desorption energy. It can't be measured."], "members": [{"member": "none: Ti from atom 48, with 5 bonds to N", "r²SCAN": 9.31, "r²SCAN+rVV10": 9.62, "PBEsol": 10.83, "RPBE": 8.89}, {"member": "1 in the cell, or 1.4 per nm²: TiF from atom 48, with 5 bonds to F and N", "r²SCAN": 7.15, "r²SCAN+rVV10": 7.5, "PBEsol": 8.17, "RPBE": 6.38}, {"member": "2 in the cell, or 2.8 per nm²: Ti from atom 52, with 5 bonds to F and N", "r²SCAN": 10.69, "r²SCAN+rVV10": 10.94, "PBEsol": 11.85, "RPBE": 9.82}, {"member": "4 in the cell, or 5.6 per nm²: TiF from atom 48, with 4 bonds to F and N", "r²SCAN": 8.45, "r²SCAN+rVV10": 8.73, "PBEsol": 9.14, "RPBE": 7.49}, {"member": "6 in the cell, or 8.4 per nm²: TiF from atom 46, with 5 bonds to F", "r²SCAN": 8.12, "r²SCAN+rVV10": 8.35, "PBEsol": 7.73, "RPBE": 6.47}], "agreement": {"margin": 0.1, "all methods": {"on_each_member's_sign": {"agree": 5, "disagree": 0}, "on_each_pair's_order": {"agree": 9, "disagree": 1}}, "r²SCAN+rVV10 against r²SCAN": {"on_each_member's_sign": {"agree": 5, "disagree": 0}, "on_each_pair's_order": {"agree": 10, "disagree": 0}, "mean_difference": 0.284, "mean_absolute_difference_as_percent_of_the_mean_size": 3.2, "mean_absolute_difference_in_changes_between_members_as_percent_of_their_mean_size": 3.6}, "PBEsol against r²SCAN": {"on_each_member's_sign": {"agree": 5, "disagree": 0}, "on_each_pair's_order": {"agree": 9, "disagree": 1}, "mean_difference": 0.8, "mean_absolute_difference_as_percent_of_the_mean_size": 10.9, "mean_absolute_difference_in_changes_between_members_as_percent_of_their_mean_size": 51.9}, "RPBE against r²SCAN": {"on_each_member's_sign": {"agree": 5, "disagree": 0}, "on_each_pair's_order": {"agree": 9, "disagree": 0, "too_close_to_tell": 1}, "mean_difference": -0.934, "mean_absolute_difference_as_percent_of_the_mean_size": 10.7, "mean_absolute_difference_in_changes_between_members_as_percent_of_their_mean_size": 32.0}}}]}